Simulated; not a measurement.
{"molecule": "NiCpF", "what": "How (cyclopentadienyl)fluoronickel ionises, takes up an electron and breaks into ions, in the gas", "formula": "C5H5FNi", "ligands": {"Cp": "cyclopentadienyl"}, "about": "Each species is calculated as one molecule in vacuum, in its lowest form found. Molecules are chosen to fill series, and some have never been made.", "series": ["The ions of MCpF, in the gas", "The ions of NiFX, in the gas", "The ions of NiCpX, in the gas", "The ions of NiCp₂₋ₙFₙ, in the gas", "Ions by the loss of Cp from MCpF, in the gas", "Ions by the loss of X from NiFX, in the gas", "Ions by the loss of Cp from NiCpX, in the gas", "Ions by the loss of F from MCpF, in the gas", "Ions by the loss of F from NiFX, in the gas", "Ions by the loss of X from NiCpX, in the gas"], "method": {"program": "PySCF 2.15.1, with density fitting. Our own code converges most of its orbitals, by direct minimisation, moves the atoms, and does some of its sums in a faster order.", "structures": "Relaxed in ωB97X-D3(BJ) and def2-TZVP (def2-SVP on C and H past 12 atoms), with core potentials beyond Kr, and with diffuse s and p functions for an anion. Differences of its forces gave the harmonic vibrations. Hirshfeld's charges and spins rest on spherical, spin-restricted Hartree–Fock atoms in their ground configurations, with fractional fillings.", "search": "A neutral's shapes, conformers and spins were searched with the learned potential OrbMol-v2, and then with DFT. Each ion was relaxed in its likely spins, first in def2-SVP, from the neutral's structure, from forms that the potential proposed and, with up to 8 atoms, from stretched and bent ones. It's the lowest form that any start reached, even if its bonds changed. Other isomers weren't searched for, and may lie lower.", "energies": "Differences of single points on those structures, with all electrons and scalar relativity (X2C), in x2c-TZVPPall with diffuse s, p and d functions (on H, x2c-TZVPall with a diffuse s). Each electronic state is the lowest found in ωB97X-D3(BJ), and the other methods start from it. Open shells are unrestricted, and so is a singlet where that was found to lower it. The main method is ωB97M-V, whose VV10 term is added after convergence, and B2GP-PLYP is a double hybrid. Each species has the spin that is lowest in ωB97M-V, unless all three other functionals put another lower. PBE0, and r²SCAN more so, tend to spread a hole or an extra electron too widely, which makes such ions too stable. An anion counts only if it holds its electron, in ωB97M-V and at its own structure, since the energy of one that doesn't depends on the basis.", "CCSD(T)": "On BHandHLYP's determinant of the same state, in x2c-QZVPPall with diffuse s to f functions (on H, x2c-TZVPPall with diffuse s and p). The empty orbitals are cut to the natural ones with fillings over about 10⁻⁴, and MP2 adds the rest. The valence is correlated, with the outer core of groups 1 to 12 and the filled d shell of groups 13 and 14. It isn't extrapolated to a complete basis.", "shared_terms": "Every method's value includes the same spin–orbit shift, from two-component X2C with Boettger's screening, in a split-valence basis, with 30% exact and 70% non-collinear Slater exchange, whose spin part is scaled where a transition metal's spin would otherwise change. In tests that scaling itself lowered a state by up to 0.14 eV (2% of an ionisation energy), and which states had it isn't recorded. The shift can also miss much of a degenerate level's lowering, which matters most in small radicals of heavy metals. Adiabatic values and thresholds are for 0 K, with the same unscaled zero-point energies. Vertical ones have none. An affinity is positive where the anion lies below the neutral.", "neutrals_whose_search_was_refined_in_PBE0-D3(BJ)_in_dft": ["NiCpF", "NiF", "Cp", "NiCp"]}, "checks_against_measurements": ["On 24 measured vertical ionisation energies of transition metals' compounds (d⁰ and d¹⁰ halides and oxides, metallocenes and two carbonyls), ωB97M-V is off by a mean of 0.22 eV (2.3%), which passes the limit of 5% that was set beforehand, as do its trends. It had no case like this one, so this counts as unchecked.", "On 23 measured adiabatic ionisation energies of transition metals' compounds (small oxides, carbonyls, Cp compounds and three monofluorides), ωB97M-V is off by a mean of 0.22 eV (2.9%), which passes the limit of 5% that was set beforehand, as do its trends. It had no case like this one, so this counts as unchecked.", "On 36 measured adiabatic electron affinities of transition metals' compounds (mostly oxides and carbonyls, with only two halides), ωB97M-V is off by a mean of 0.20 eV (9.8%), which passes the limit of 12% that was set beforehand, as do its trends. It had no case like this one, so this counts as unchecked.", "On 14 measured vertical detachment energies (two thirds of them of metal halides' closed-shell anions), ωB97M-V is off by a mean of 0.13 eV (2.7%), but that is too few to judge. It gave no value for 1 more. Its mean signed error is -2.0%, and its largest is 0.22 eV. Its differences between related molecules are 17% off, and 5 of the 5 that are clearly not zero have the right sign. The other methods' mean errors are PBE0-D3(BJ) 11.1% on 14, r²SCAN-D4 15.0% on 14, B2GP-PLYP-D3(BJ) 5.4% on 14, CCSD(T) 1.2% on 14.", "On 16 measured thresholds of dissociative ionisation (of halomethanes, three hydrides and three carbonyls), ωB97M-V is off by a mean of 0.25 eV (2.1%), which passes the limit of 3% that was set beforehand, as do its trends. It had no case like this one, so this counts as unchecked.", "Vertical affinities and the other thresholds have no check of their own."], "check_of_the_search": "120 of these molecules, of up to 25 atoms, were drawn at random and calculated again from other starts, with twice the search. Of 63 main-group ones, 59 kept their ionisation energies and adiabatic affinity within 0.05 eV (about 0.5% of an ionisation energy), and in 1 a value changed by over 0.2 eV or only one search found the ion. Of 57 with a transition metal, 54 kept their ionisation energies and adiabatic affinity within 0.05 eV (about 0.5% of an ionisation energy), and in none a value changed by over 0.2 eV or only one search found the ion.", "check_in_a_second_code": "Psi4 1.11 repeated ωB97M-V's single points for 56 small molecules drawn at random, from its own first guess and with no search for the electronic state. Of 99 adiabatic ionisation energies and affinities, 88 agree within 0.02 eV (about 0.2% of an ionisation energy, or 1% of an affinity), and 9 differ by over 0.1 eV. In 8 of those Psi4's total energies are the higher, as they would be if it stopped in a higher state. The median difference is 0.3 meV. ", "doubts": ["Some of these results are doubtful; see the notes after them."], "ionisation": {"vertical_ionisation_energy": {"eV": {"ωB97M-V": 9.02, "PBE0-D3(BJ)": 8.96, "r²SCAN-D4": 8.66, "B2GP-PLYP-D3(BJ)": 9.2, "CCSD(T)": 8.99}, "agreement": "They agree on its sign, and span 0.54 eV (6% of ωB97M-V's).", "of_which_eV": {"spin–orbit": 0.0}}, "adiabatic_ionisation_energy": {"eV": {"ωB97M-V": 8.74, "PBE0-D3(BJ)": 8.68, "r²SCAN-D4": 8.36, "B2GP-PLYP-D3(BJ)": 8.96, "CCSD(T)": 8.71}, "agreement": "They agree on its sign, and span 0.60 eV (7% of ωB97M-V's).", "of_which_eV": {"zero-point": -0.02, "spin–orbit": 0.0}}, "the_ion's_relaxation_from_the_neutral's_structure_in_ωB97M-V_eV": -0.25, "the_orbital_that_is_emptied_in_ωB97M-V": {"percent_on": {"C 2p": 85, "Ni 3d": 11}, "rms_radius_Å": 1.8, "without_that_electron_it_is_a": "doublet"}}, "attachment": {"vertical_electron_affinity": {"eV": {"ωB97M-V": 0.98, "PBE0-D3(BJ)": 0.88, "r²SCAN-D4": 0.9, "B2GP-PLYP-D3(BJ)": 1.58, "CCSD(T)": 1.11}, "agreement": "They agree on its sign, and span 0.70 eV (71% of ωB97M-V's).", "of_which_eV": {"spin–orbit": 0.04}}, "adiabatic_electron_affinity": {"eV": {"ωB97M-V": 1.23, "PBE0-D3(BJ)": 1.14, "r²SCAN-D4": 1.08, "B2GP-PLYP-D3(BJ)": 1.83, "CCSD(T)": 1.22}, "agreement": "They agree on its sign, and span 0.75 eV (61% of ωB97M-V's).", "of_which_eV": {"zero-point": 0.07, "spin–orbit": 0.0}}, "anion's_vertical_detachment_energy": {"eV": {"ωB97M-V": 1.86, "PBE0-D3(BJ)": 1.73, "r²SCAN-D4": 1.7, "B2GP-PLYP-D3(BJ)": 2.46, "CCSD(T)": 1.98}, "agreement": "They agree on its sign, and span 0.76 eV (41% of ωB97M-V's).", "of_which_eV": {"spin–orbit": 0.0}}, "the_ion's_relaxation_from_the_neutral's_structure_in_ωB97M-V_eV": -0.21, "the_extra_electron's_orbital_in_the_relaxed_anion_in_ωB97M-V": {"percent_on": {"Ni 3d": 74, "C 2p": 12, "Ni 4s": 11}, "rms_radius_Å": 1.3, "without_that_electron_it_is_a": "triplet"}}, "breaking": {"a_threshold_is": "The least energy that an electron has to bring, for two parts at rest in their lowest forms. An ion can appear later than that, since no barrier or rate of breaking is calculated, and attachment happens only at the molecule's resonances, which aren't calculated either. A negative threshold means that the step gives out energy. To break a bond into neutrals or an ion pair, an electron usually has to excite the molecule first, which can take several eV more than the energy given. Only the breaks that are listed were calculated, and another, such as one within a ligand or the loss of H2 or HX, may need less.", "breaks": [{"parts": [{"species": "NiF", "name": "nickel monofluoride", "spins": {"NiF": "doublet", "NiF⁺": "triplet", "NiF⁻": "triplet"}, "in_ωB97M-V_eV": {"adiabatic ionisation energy": 9.22, "adiabatic electron affinity": 1.43}}, {"species": "Cp", "name": "cyclopentadienyl radical", "spins": {"Cp": "doublet", "Cp⁺": "triplet", "Cp⁻": "singlet"}, "in_ωB97M-V_eV": {"adiabatic ionisation energy": 8.32, "adiabatic electron affinity": 1.78}}], "thresholds": [{"bond dissociation energy at 0 K": "NiCpF → NiF + Cp", "eV": {"ωB97M-V": 3.56, "PBE0-D3(BJ)": 3.71, "r²SCAN-D4": 3.9, "B2GP-PLYP-D3(BJ)": 3.2, "CCSD(T)": 4.03}, "agreement": "They agree on its sign, and span 0.83 eV (23% of ωB97M-V's).", "of_which_eV": {"zero-point": -0.17, "spin–orbit": -0.04}}, {"dissociative ionisation": "e⁻ + NiCpF → NiF⁺ + Cp + 2 e⁻", "eV": {"ωB97M-V": 12.78, "PBE0-D3(BJ)": 12.81, "r²SCAN-D4": 13.06, "B2GP-PLYP-D3(BJ)": 12.81, "CCSD(T)": 13.26}, "agreement": "They agree on its sign, and span 0.48 eV (4% of ωB97M-V's).", "of_which_eV": {"zero-point": -0.16, "spin–orbit": -0.02}, "dissociation_energy_of_NiCpF⁺_into_these_in_ωB97M-V_eV": 4.04}, {"dissociative ionisation": "e⁻ + NiCpF → NiF + Cp⁺ + 2 e⁻", "eV": {"ωB97M-V": 11.88, "PBE0-D3(BJ)": 11.95, "r²SCAN-D4": 12.1, "B2GP-PLYP-D3(BJ)": 11.39, "CCSD(T)": 12.42}, "agreement": "They agree on its sign, and span 1.03 eV (9% of ωB97M-V's).", "of_which_eV": {"zero-point": -0.09, "spin–orbit": -0.04}, "dissociation_energy_of_NiCpF⁺_into_these_in_ωB97M-V_eV": 3.13}, {"dissociative attachment": "e⁻ + NiCpF → NiF⁻ + Cp", "eV": {"ωB97M-V": 2.13, "PBE0-D3(BJ)": 2.19, "r²SCAN-D4": 2.27, "B2GP-PLYP-D3(BJ)": 2.24, "CCSD(T)": 2.63}, "agreement": "They agree on its sign, and span 0.50 eV (23% of ωB97M-V's).", "of_which_eV": {"zero-point": -0.18, "spin–orbit": -0.02}, "dissociation_energy_of_NiCpF⁻_into_these_in_ωB97M-V_eV": 3.35}, {"dissociative attachment": "e⁻ + NiCpF → NiF + Cp⁻", "eV": {"ωB97M-V": 1.78, "PBE0-D3(BJ)": 1.98, "r²SCAN-D4": 2.22, "B2GP-PLYP-D3(BJ)": 1.37, "CCSD(T)": 2.22}, "agreement": "They agree on its sign, and span 0.85 eV (48% of ωB97M-V's).", "of_which_eV": {"zero-point": -0.17, "spin–orbit": -0.04}, "dissociation_energy_of_NiCpF⁻_into_these_in_ωB97M-V_eV": 3.0}, {"ion pair": "e⁻ + NiCpF → NiF⁻ + Cp⁺ + e⁻", "eV": {"ωB97M-V": 10.45, "PBE0-D3(BJ)": 10.43, "r²SCAN-D4": 10.46, "B2GP-PLYP-D3(BJ)": 10.42, "CCSD(T)": 11.02}, "agreement": "They agree on its sign, and span 0.60 eV (6% of ωB97M-V's).", "of_which_eV": {"zero-point": -0.1, "spin–orbit": -0.02}}]}, {"parts": [{"species": "NiCp", "name": "(cyclopentadienyl)nickel", "spins": {"NiCp": "doublet", "NiCp⁺": "triplet", "NiCp⁻": "triplet"}, "in_ωB97M-V_eV": {"adiabatic ionisation energy": 6.92, "adiabatic electron affinity": 0.61}}, {"species": "F", "name": "fluorine atom", "spins": {"F": "doublet", "F⁺": "triplet", "F⁻": "singlet"}, "in_ωB97M-V_eV": {"adiabatic ionisation energy": 17.43, "adiabatic electron affinity": 3.34}}], "thresholds": [{"bond dissociation energy at 0 K": "NiCpF → NiCp + F", "eV": {"ωB97M-V": 5.11, "PBE0-D3(BJ)": 5.16, "r²SCAN-D4": 5.53, "B2GP-PLYP-D3(BJ)": 4.64, "CCSD(T)": 5.24}, "agreement": "They agree on its sign, and span 0.89 eV (17% of ωB97M-V's).", "of_which_eV": {"zero-point": -0.1, "spin–orbit": -0.03}}, {"dissociative ionisation": "e⁻ + NiCpF → NiCp⁺ + F + 2 e⁻", "eV": {"ωB97M-V": 12.04, "PBE0-D3(BJ)": 11.93, "r²SCAN-D4": 12.14, "B2GP-PLYP-D3(BJ)": 12.04, "CCSD(T)": 12.17}, "agreement": "They agree on its sign, and span 0.24 eV (2% of ωB97M-V's).", "of_which_eV": {"zero-point": -0.02, "spin–orbit": 0.0}, "dissociation_energy_of_NiCpF⁺_into_these_in_ωB97M-V_eV": 3.3}, {"dissociative ionisation": "e⁻ + NiCpF → NiCp + F⁺ + 2 e⁻", "eV": {"ωB97M-V": 22.54, "PBE0-D3(BJ)": 22.59, "r²SCAN-D4": 23.06, "B2GP-PLYP-D3(BJ)": 22.01, "CCSD(T)": 22.57}, "agreement": "They agree on its sign, and span 1.05 eV (5% of ωB97M-V's).", "of_which_eV": {"zero-point": -0.1, "spin–orbit": -0.03}, "dissociation_energy_of_NiCpF⁺_into_these_in_ωB97M-V_eV": 13.8}, {"dissociative attachment": "e⁻ + NiCpF → NiCp⁻ + F", "eV": {"ωB97M-V": 4.51, "PBE0-D3(BJ)": 4.41, "r²SCAN-D4": 4.63, "B2GP-PLYP-D3(BJ)": 3.94, "CCSD(T)": 4.51}, "agreement": "They agree on its sign, and span 0.69 eV (15% of ωB97M-V's).", "of_which_eV": {"zero-point": -0.16, "spin–orbit": -0.04}, "dissociation_energy_of_NiCpF⁻_into_these_in_ωB97M-V_eV": 5.73}, {"dissociative attachment": "e⁻ + NiCpF → NiCp + F⁻", "eV": {"ωB97M-V": 1.78, "PBE0-D3(BJ)": 1.94, "r²SCAN-D4": 2.25, "B2GP-PLYP-D3(BJ)": 1.29, "CCSD(T)": 1.9}, "agreement": "They agree on its sign, and span 0.96 eV (54% of ωB97M-V's).", "of_which_eV": {"zero-point": -0.1, "spin–orbit": -0.03}, "dissociation_energy_of_NiCpF⁻_into_these_in_ωB97M-V_eV": 3.01}, {"ion pair": "e⁻ + NiCpF → NiCp⁺ + F⁻ + e⁻", "eV": {"ωB97M-V": 8.7, "PBE0-D3(BJ)": 8.71, "r²SCAN-D4": 8.85, "B2GP-PLYP-D3(BJ)": 8.69, "CCSD(T)": 8.82}, "agreement": "They agree on its sign, and span 0.16 eV (2% of ωB97M-V's).", "of_which_eV": {"zero-point": -0.02, "spin–orbit": 0.0}}]}], "notes": ["In ωB97M-V the lowest dissociative ionisation here is e⁻ + NiCpF → NiF + Cp⁺ + 2 e⁻, at 11.88 eV. Another is lower in PBE0-D3(BJ) and CCSD(T).", "In ωB97M-V the lowest dissociative attachment here is e⁻ + NiCpF → NiF + Cp⁻, at 1.78 eV. Another is lower in PBE0-D3(BJ), B2GP-PLYP-D3(BJ) and CCSD(T)."]}, "structures": [{"species": "NiCpF", "spin": "triplet", "⟨S²⟩_in_ωB97M-V": 2.01, "spins_relaxed": ["singlet", "triplet"], "electronic_energies_of_other_low_spins_over_this_one_eV": {"singlet": {"ωB97M-V": 0.54, "PBE0-D3(BJ)": 0.49, "r²SCAN-D4": 0.42, "B2GP-PLYP-D3(BJ)": 0.58, "note": "This is a mixture of spins (⟨S²⟩ is 1.00 in ωB97M-V), so the pure singlet's gap may differ much. It's probably about twice as large."}}, "in_ωB97X-D3(BJ)": {"parts": [{"part": "Ni", "count": 1, "Hirshfeld_charge_e": 0.37, "Hirshfeld_spin": 1.52}, {"part": "Cp", "count": 1, "distances_Å": {"Ni–C": [2.147, 2.147, 2.147, 2.147, 2.148]}, "Hirshfeld_charge_e": -0.02, "Hirshfeld_spin": 0.35}, {"part": "F", "count": 1, "distances_Å": {"Ni–F": 1.766}, "Hirshfeld_charge_e": -0.35, "Hirshfeld_spin": 0.13}], "angles_degrees": {"Cp–Ni–F": [180]}, "zero_point_energy_eV": 2.342, "atoms_Å": "Ni 0.000 0.000 0.000; C -0.896 -0.701 -1.821; C -1.562 0.478 -1.393; C -2.132 0.222 -0.119; C -1.819 -1.115 0.241; C -1.055 -1.685 -0.811; H -0.339 -0.818 -2.738; H -1.599 1.415 -1.929; H -2.681 0.930 0.485; H -2.087 -1.602 1.167; H -0.642 -2.683 -0.826; F 1.484 0.564 0.772"}}, {"species": "NiCpF⁺", "spin": "doublet", "⟨S²⟩_in_ωB97M-V": 1.14, "spins_relaxed": ["doublet", "quartet"], "electronic_energies_of_other_low_spins_over_this_one_eV": {"quartet": {"ωB97M-V": 0.56, "PBE0-D3(BJ)": 0.49, "r²SCAN-D4": 0.68, "B2GP-PLYP-D3(BJ)": 0.42}}, "starts_relaxed": {"by the learned potential": 40, "by DFT": 4}, "in_ωB97X-D3(BJ)": {"parts": [{"part": "Ni", "count": 1, "Hirshfeld_charge_e": 0.52, "Hirshfeld_spin": 1.18}, {"part": "Cp", "count": 1, "distances_Å": {"Ni–C": [2.082, 2.088, 2.144, 2.155, 2.157]}, "Hirshfeld_charge_e": 0.72, "Hirshfeld_spin": -0.33}, {"part": "F", "count": 1, "distances_Å": {"Ni–F": 1.707}, "Hirshfeld_charge_e": -0.24, "Hirshfeld_spin": 0.14}], "angles_degrees": {"Cp–Ni–F": [148]}, "zero_point_energy_eV": 2.319, "atoms_Å": "Ni 0.000 0.000 0.000; C -0.017 1.488 -1.559; C -1.137 1.582 -0.734; C -0.668 1.869 0.647; C 0.720 1.935 0.623; C 1.138 1.665 -0.728; H -0.010 1.257 -2.614; H -2.171 1.442 -1.019; H -1.313 1.970 1.510; H 1.375 2.096 1.467; H 2.166 1.580 -1.058; F -0.874 -1.362 0.543"}}, {"species": "NiCpF⁻", "spin": "doublet", "⟨S²⟩_in_ωB97M-V": 0.76, "spins_relaxed": ["doublet", "quartet"], "starts_relaxed": {"by the learned potential": 22, "by DFT": 3}, "in_ωB97X-D3(BJ)": {"parts": [{"part": "Ni", "count": 1, "Hirshfeld_charge_e": 0.04, "Hirshfeld_spin": 0.93}, {"part": "Cp", "count": 1, "distances_Å": {"Ni–C": [2.039, 2.27, 2.275, 2.67, 2.672]}, "Hirshfeld_charge_e": -0.58, "Hirshfeld_spin": 0.04}, {"part": "F", "count": 1, "distances_Å": {"Ni–F": 1.846}, "Hirshfeld_charge_e": -0.46, "Hirshfeld_spin": 0.03}], "angles_degrees": {"Cp–Ni–F": [157]}, "zero_point_energy_eV": 2.274, "atoms_Å": "Ni 0.000 0.000 0.000; C 0.785 -1.423 1.232; C 1.734 -1.463 0.166; C 2.626 -0.370 0.330; C 2.216 0.371 1.443; C 1.060 -0.245 1.992; H 0.061 -2.189 1.476; H 1.814 -2.244 -0.579; H 3.440 -0.117 -0.339; H 2.655 1.301 1.785; H 0.536 0.066 2.887; F -1.029 1.078 -1.089"}}], "notes_on_the_results": {"doubts": ["ωB97M-V is 0.57 eV from CCSD(T) for e⁻ + NiCpF → NiF⁻ + Cp⁺ + e⁻ (and over 0.35 eV for 5 more thresholds), so the main value is unsure.", "The double hybrid lies 0.61 eV outside the other functionals' range for the adiabatic electron affinity. Either side may be wrong, as where one determinant describes a species badly.", "In ωB97M-V, NiCpF⁺ is a mixture of spins (⟨S²⟩ is 1.14, against 0.75 for a pure doublet), and no energy is corrected for that.", "In r²SCAN-D4, NiF slid away from the electronic state that it started in.", "The methods disagree on the spin of NiF⁻: the singlet is lower in B2GP-PLYP-D3(BJ), by up to 0.20 eV. The relaxed NiF⁻ is taken as the triplet in every method.", "In ωB97M-V and CCSD(T), NiF⁻ slid away from the electronic state that it started in.", "The singlet of NiCp⁻ lies too close to its triplet to be sure of its spin.", "In ωB97M-V, NiCpF⁺ at the neutral's structure is a mixture of spins (⟨S²⟩ is 1.27, against 0.75 for a pure doublet), and no energy is corrected for that."]}, "run_times": ["ωB97X-D3(BJ) relaxations of a neutral species, with its vibrations, and its single points in four functionals and with spin–orbit coupling, and its ions at that structure, its Hartree–Fock orbitals and its dipole in small fields, in PySCF, 2 runs (11 to 12 atoms): 1,673 to 2,125 s each on 8 vCPUs (AMD EPYC, Intel Xeon).", "CCSD(T) in a quadruple-zeta basis, in PySCF, 6 runs (12 atoms): 2,481 to 4,808 s each on 32 vCPUs (AMD EPYC, Intel Xeon).", "search over the ions' shapes, conformers and spins, with the learned potential OrbMol-v2, 3 runs (10 to 12 atoms): 28 to 64 s each on 4 vCPUs (AMD EPYC).", "ωB97X-D3(BJ) relaxations of a cation, with its vibrations, and its single points in four functionals and with spin–orbit coupling, in PySCF, 2 runs (11 to 12 atoms): 1,756 to 1,769 s each on 8 vCPUs (AMD EPYC).", "ωB97X-D3(BJ) relaxations of an anion, with its vibrations, and its single points in four functionals and with spin–orbit coupling, in PySCF, 2 runs (11 to 12 atoms): 2,367 to 3,190 s each on 8 vCPUs (AMD EPYC).", "ωB97X-D3(BJ) relaxations of a neutral species, with its vibrations, and its single points in four functionals and with spin–orbit coupling, and its ions at that structure, its Hartree–Fock orbitals and its dipole in small fields, in PySCF, 3 runs (1 to 10 atoms): 14 to 519 s each on 4 vCPUs (AMD EPYC, Intel Xeon).", "CCSD(T) in a quadruple-zeta basis, in PySCF, 6 runs (2 to 10 atoms): 54 to 487 s each on 8 vCPUs (AMD EPYC, Intel Xeon).", "ωB97X-D3(BJ) relaxations of a cation, with its vibrations, and its single points in four functionals and with spin–orbit coupling, in PySCF, 3 runs (1 to 10 atoms): 10 to 537 s each on 4 vCPUs (AMD EPYC, Intel Xeon).", "ωB97X-D3(BJ) relaxations of an anion, with its vibrations, and its single points in four functionals and with spin–orbit coupling, in PySCF, 3 runs (1 to 10 atoms): 13 to 441 s each on 4 vCPUs (AMD EPYC).", "CCSD(T) in a quadruple-zeta basis, in PySCF, 6 runs (11 atoms): 1,775 to 3,931 s each on 16 vCPUs (AMD EPYC).", "CCSD(T) in a quadruple-zeta basis, in PySCF, 3 runs (1 atoms): 7 to 8 s each on 4 vCPUs (AMD EPYC)."]}